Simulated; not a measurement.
{"material": "amorphous Hf oxynitride with 46% N", "nominal_atomic_percent": {"Hf": 38.08, "N": 28.48, "O": 33.44}, "how_its_cells_were_made": "The learned potential PET-MAD-S 1.6 cooled 6 melts of about 98 atoms (starting temperature 4500 K) at 98 to 300 K/ps, with its pressure corrected to DFT's, to 45% of their starting temperature, and then to 300 K in a few ps. VASP, in r²SCAN+rVV10 without spin, then relaxed each glass's atoms and volume at 0 K. Springs kept the hot anions from pairing. So fast a quench leaves more disorder than a real glass has, and the composition may really crystallise or unmix.", "cell": "Number 4 of 6. One cell's values scatter about the glass's.", "atoms_in_the_cell": {"Hf": 38, "N": 28, "O": 34}, "structure": {"method": "A learned potential's quench, last relaxed in r²SCAN+rVV10 by our DFT code.", "cubic_cell_side_angstrom": 11.027, "positions_angstrom": {"Hf": [[10.99, 1.64, 4.28], [1.91, 3.63, 0.76], [6.2, 6.57, 0.48], [8.63, 7.44, 2.98], [3.65, 9.84, 1.58], [5.22, 1.48, 0.41], [0.48, 0.89, 1.09], [1.65, 4.43, 3.82], [0.39, 6.47, 1.29], [2.42, 0.66, 9.1], [6.94, 3.75, 9.84], [0.91, 9.46, 2.75], [9.06, 3.81, 1.2], [3.25, 1.64, 3.03], [3.03, 10.05, 5.42], [1.7, 8.79, 10.46], [9.08, 10.56, 6.84], [1.8, 6.12, 8.89], [0.07, 4.64, 6.66], [7.7, 5.73, 6.89], [5.03, 9.35, 9.92], [8.31, 0.25, 10.09], [10.58, 2.57, 9.58], [4.84, 6.52, 8.64], [3.85, 6.5, 5.79], [6.22, 0.15, 4.86], [5.34, 1.0, 7.91], [6.44, 8.05, 5.19], [9.61, 5.5, 9.8], [3.51, 6.92, 2.56], [8.74, 0.99, 2.28], [6.72, 9.78, 1.68], [8.34, 2.53, 7.33], [9.19, 4.73, 4.26], [3.72, 3.65, 8.75], [0.9, 7.41, 5.39], [10.42, 8.29, 8.39], [2.82, 2.1, 6.13]], "N": [[2.45, 6.28, 4.38], [3.2, 10.27, 10.53], [10.78, 4.49, 0.34], [7.99, 6.42, 4.8], [9.25, 2.92, 3.16], [3.32, 5.39, 7.54], [5.07, 8.46, 1.13], [4.24, 1.73, 9.56], [9.17, 4.17, 6.26], [6.31, 10.76, 10.77], [5.87, 6.79, 6.8], [8.88, 3.73, 9.08], [4.77, 0.36, 2.07], [9.57, 1.77, 0.32], [1.19, 2.61, 2.57], [7.89, 5.21, 0.02], [1.95, 5.36, 1.94], [3.2, 7.56, 9.45], [0.57, 6.72, 7.26], [0.18, 7.11, 10.17], [5.23, 4.89, 9.75], [7.12, 0.29, 3.13], [10.48, 0.19, 2.96], [11.01, 5.52, 4.7], [9.61, 1.2, 8.39], [3.16, 0.24, 7.16], [1.3, 1.86, 10.54], [1.93, 8.02, 1.42]], "O": [[10.58, 7.9, 2.77], [2.84, 8.14, 6.21], [2.02, 2.53, 8.0], [7.52, 9.78, 5.89], [4.31, 0.94, 4.76], [9.63, 1.16, 5.73], [4.97, 7.08, 4.17], [7.71, 7.72, 1.25], [0.81, 9.67, 8.85], [6.88, 2.62, 0.59], [4.89, 5.79, 1.69], [8.87, 6.69, 8.25], [7.03, 1.7, 9.0], [5.03, 9.56, 5.23], [7.25, 8.76, 3.48], [0.96, 3.18, 5.57], [6.87, 4.08, 7.61], [5.47, 10.09, 8.16], [2.09, 0.12, 2.18], [8.54, 10.41, 0.92], [2.44, 4.55, 10.06], [0.39, 10.01, 0.61], [3.07, 9.08, 3.39], [6.13, 7.62, 9.75], [4.51, 2.72, 7.04], [8.87, 9.72, 8.8], [10.19, 8.99, 6.52], [9.36, 5.62, 2.34], [3.26, 3.3, 4.35], [6.9, 1.28, 6.43], [0.21, 4.51, 8.68], [1.83, 0.82, 4.73], [1.03, 9.33, 4.77], [3.69, 2.7, 1.3]]}}, "density": {"method": "The volume that VASP's r²SCAN+rVV10 gave after the learned potential's quench.", "known_error": "It was 4% from the measured density (root mean square) in 45 oxide glasses and dense films.", "g_per_cm3": 9.56}, "thermal_conductivity": {"method": "Calculated by the harmonic theory of Allen and Feldman, in r²SCAN+rVV10 without spin, by our plane-wave PAW DFT code. That relaxed the cell's atoms again at its volume, to 0.003 eV/Å, and found its force constants by perturbation theory, at 500 eV and Γ. They were interpolated to 4×4×4 wavevectors, with the long-ranged forces of the Born charges. A mode's diffusivity sums its couplings to the others by the heat flux, and we gave that sum's delta function a Gaussian's standard deviation of 1.2 meV, which is four spacings of the lower half of the modes. The modes have Bose–Einstein statistics, and the structure is frozen at every temperature. Anharmonicity, the long free paths of sound waves, any electrons' heat and a film's interfaces are left out.", "known_error": "It usually reads low, and it failed its check on films. For about 55 bulk oxide glasses at room temperature, it gave a median 0.8 of the measured value, and 0.65 to 1.1 for eight in ten. About a quarter of those were measured as diffusivities, which we multiplied by our own heat capacities. For 19 oxide and nitride films the median was 0.8 too, but that range was 0.5 to 1.6, and it predicted the changes between one laboratory's films no better than assuming none. In–Zn and In–Ga–Zn oxides read 0.45 to 0.75, and no oxide of Hf or Zr could be checked. Other temperatures are nearly unchecked, and the cold values can be much lower still, as Si₃N₄'s was at 100 K.", "at_300_k_w_per_m_k": 0.748, "along_x_y_and_z_at_300_k_w_per_m_k": [0.692, 0.796, 0.755], "by_temperature_w_per_m_k": {"100 K": 0.382, "150 K": 0.511, "200 K": 0.614, "250 K": 0.691, "300 K": 0.748, "400 K": 0.819, "500 K": 0.86, "600 K": 0.884}}, "dielectric_response": {"method": "Perturbation theory in r²SCAN+rVV10 by our DFT code, on a shifted 2×2×2 mesh, with the ions' part from the harmonic modes at Γ. One soft mode can dominate that part in a cell.", "known_error": "These weren't themselves checked against measurements. In 356 oxide cells both constants were a median 2% above those of a method in VASP, whose static constant erred by about 25% against measured oxides. That one was 1.6 to 1.8 times too high for five of nine films with much La or Zr, and only 0.4 to 0.6 of the four highest measured constants, those of Nb₂O₅, SrTa₂O₆, LaLuO₃ and a bismuth borate.", "electronic_dielectric_constant": 5.67, "static_dielectric_constant": 22.5, "mean_born_charges_e": {"Hf": 4.81, "N": -3.31, "O": -2.65}}, "notes_on_the_results": {"remarks": ["2 of the 6 melts showed Bragg peaks at first, and ended amorphous only when cooled again, faster."]}, "run_times": ["r²SCAN+rVV10 relaxation, perturbation theory with a field and Allen–Feldman sums in our DFT code (100 atoms): 1,174 s on 16 vCPUs (AMD EPYC)."]}